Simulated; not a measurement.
{"formula": "Ti3O5(OH)2", "space_group": "C2/m", "property": "the gap and the moments in a hybrid functional", "method": {"name": "a hybrid functional, starting from the crystal as relaxed in r²SCAN+rVV10", "program": "dft", "settings": {"hybrid": "B3LYP"}, "run_in": "B3LYP", "as_run": ["The DFT code calculated the crystal as relaxed in r²SCAN+rVV10, with no atom moved, in B3LYP, which has 20% exact exchange at every range, with parameters fitted to molecules."], "in_general": "Bands and any moments are made self-consistent in the hybrid from the ground state's magnetic order, with atoms held and without spin–orbit coupling. The less a crystal screens, the more exact exchange it needs. In our tests against 125 nonmagnetic solids' measured gaps, HSE06 was mostly nearer where PBE0 gave under 5 eV, which averaged 0.5 too wide. PBE0 was nearer above. Beyond 6.5 eV both fell short. The DFT code gives the levels and the moments, and our own scripts find the band edges among them."}, "notes": ["The DFT code calculated the crystal as relaxed in r²SCAN+rVV10, with no atom moved, in B3LYP, which has 20% exact exchange at every range, with parameters fitted to molecules."], "values": {"band_gap_by_B3LYP_in_eV": 5.03}, "structure": {"cell": {"a": 15.793, "b": 3.724, "c": 9.412, "beta": 98.29}, "sites": [["Ti", "4i", 0.1229, 0, 0.349], ["Ti", "4i", 0.1736, 0, 0.0172], ["Ti", "4i", 0.2286, 0, 0.7162], ["O", "4i", 0.0131, 0, 0.3581], ["O", "4i", 0.0779, 0, 0.1165], ["O", "4i", 0.133, 0, 0.8322], ["O", "4i", 0.1695, 0, 0.545], ["O", "4i", 0.2393, 0, 0.244], ["O", "4i", 0.2936, 0, 0.9545], ["O", "4i", 0.3467, 0, 0.6699], ["H", "4i", 0.0163, 0, 0.104], ["H", "4i", 0.044, 0, 0.6983]], "relaxed_in": "r²SCAN+rVV10", "starting_structure": "a calculated one from the Materials Project"}, "notes_on_the_results": {"notes": ["Band gap (B3LYP): 5.03 eV, indirect, from a point near k = (0.22, 0.13, 0.2) to the zone-boundary point k = (1, 0, 0). The least direct gap is 5.08 eV, at a point near k = (0.3, 0, 0.2). r²SCAN+rVV10's own gap is 3.54 eV, and its least direct gap is 3.59 eV. Here k is in the reciprocal axes of the conventional cell."]}, "run_times": {"this_calculation": ["B3LYP single point with band energies (24 atoms, 25 k-points, bands at 11 k-points): 28 s on 16 vCPUs (AMD EPYC)."]}}